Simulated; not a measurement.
{"formula": "Li2CeMgSe4", "space_group": "P2/m", "property": "electric field gradients and quadrupole couplings", "method": {"name": "r²SCAN", "program": "dft", "known_error": "In our tests on 74 crystals, 83 quadrupole couplings of various elements lay typically 10% from the measured ones, and within 25% four times in five, though small ones can be far off."}, "notes": ["The gradients are for atoms at rest. Vzz is the tensor's principal value of largest size. A coupling is the size of eQVzz/h, for the isotope's tabulated quadrupole moment Q (Stone, IAEA, INDC(NDS)-0833, 2021). A site's number counts its element's sites in the structure's order.", "Spin–orbit coupling is left out, which can move the gradients at and beside Ce. In our tests it moved some heavy elements' by next to nothing, and Bi's in Bi₂Se₃ by over half.", "The remaining notes are on the crystal's structure and ground state.", "r²SCAN leaves the 4f electron of trivalent Ce at the Fermi level, which can make an insulator a metal. A partly filled 4f shell has several states in r²SCAN, and a calculation can end in one that is up to 0.1 eV per atom above the lowest."], "caution": "Some of these results are doubtful; see the notes after them.", "values": {"sites": {"Li1": {"Vzz_1e21_V_per_m2": 0.01, "asymmetry": 0.02, "isotope": "7Li", "quadrupole_coupling_size_MHz": 0.0097, "highest_NQR_line_MHz": 0.0049}, "Li2": {"Vzz_1e21_V_per_m2": -0.045, "asymmetry": 0.31, "isotope": "7Li", "quadrupole_coupling_size_MHz": 0.043, "highest_NQR_line_MHz": 0.022}, "Ce": {"Vzz_1e21_V_per_m2": -5.62, "asymmetry": 0.59}, "Mg": {"Vzz_1e21_V_per_m2": -0.21, "asymmetry": 0.83, "Vzz_axis": "along b", "isotope": "25Mg", "quadrupole_coupling_size_MHz": 1.02, "highest_NQR_line_MHz": 0.276}, "Se1": {"Vzz_1e21_V_per_m2": 1.38, "asymmetry": 0.88}, "Se2": {"Vzz_1e21_V_per_m2": -3.25, "asymmetry": 0.85}}}, "structure": {"cell": {"a": 6.824, "b": 4.065, "c": 6.819, "beta": 109.16}, "sites": [["Li", "1a", 0, 0, 0], ["Li", "1f", 0, 0.5, 0.5], ["Ce", "1e", 0.5, 0.5, 0], ["Mg", "1g", 0.5, 0, 0.5], ["Se", "2m", 0.2457, 0, 0.7454], ["Se", "2n", 0.2578, 0.5, 0.2612]], "relaxed_in": "r²SCAN", "starting_structure": "a calculated one from the Alexandria database"}, "ground_state": {"method": "r²SCAN", "program": "dft", "energy_above_hull_meV_per_atom": 37, "magnetic_order": "none"}, "notes_on_the_results": {"notes": ["Where the asymmetry is near 1, Vzz's sign and axis say little.", "The remaining notes are on the crystal's structure and ground state.", "At its size, the gap in r²SCAN is typically 20 to 40% too narrow, by our tests, and can be under half the real one.", "Its Ce comes out tetravalent, with no moment, which is doubtful in a compound without N, O, F or Cl: in our tests Ce was trivalent in all 30 such compounds that had a gap and a measured structure, though most of their formulas ask for that. So the real crystal, if it exists, may have moments on Ce, and then a narrower gap or none, whatever the method's usual error."]}, "run_times": {"this_property": ["r²SCAN single point with electric field gradients (8 atoms, 224 k-points): 42 s on 4 vCPUs (Intel Xeon)."]}}